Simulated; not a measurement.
{"formula": "Sc2RuAu", "space_group": "P4/mmm", "property": "surface energy and work function", "of": {"face": "(0 0 1)", "terminations": ["Au, with Sc at 1.79 Å beneath it as cut", "Sc, with Ru at 1.53 Å beneath it as cut"]}, "method": {"name": "r²SCAN on a slab", "program": "dft", "known_error": "In our r²SCAN tests, work functions were 0.2 eV too low on average and up to 0.7 (37 faces of 16 crystals), and five elements' mean surface energies within 21% of measurement; compounds' are untested."}, "notes": ["The surface stress is rough: in our test on one face of a metal, it went from 0.8 to 1.9 N/m with the mesh and the thickness.", "The cut breaks 37.4 Sc–Au (2.93 Å), 9.4 Ru–Au (3.33 Å) and 9.4 Sc–Sc (3.59 Å) bonds per nm², for the two new faces together.", "The slab's two sides differ, so its energy and stress are their means, and any pair of numbers is in the order of the terminations.", "The slab is bare and stoichiometric. A learned potential (PET-OMat) chose its cut and starting positions, from which r²SCAN relaxed it, with its middle held. A reconstruction may have been missed, and no other thickness was tried.", "The values leave out spin–orbit coupling."], "structure": {"cell": {"a": 3.27, "c": 6.651}, "sites": [["Sc", "2g", 0, 0, 0.2302], ["Ru", "1c", 0.5, 0.5, 0], ["Au", "1d", 0.5, 0.5, 0.5]], "relaxed_in": "r²SCAN", "starting_structure": "a calculated one from the Alexandria database", "slab": {"atoms": 8, "thickness_A": 13.3, "surface_cell": {"a": 3.27, "b": 3.27, "gamma": 90.0}}}, "values": {"mean_surface_energy_J_per_m2": 1.37, "work_function_eV": [4.59, 3.21], "mean_tensile_surface_stress_averaged_over_directions_N_per_m": 1.7, "outer_atoms_move_out_from_slab_middle_A": [{"Au": -0.09}, {"Sc": -0.03}]}, "ground_state": {"method": "r²SCAN", "program": "dft", "energy_above_hull_meV_per_atom": 0, "magnetic_order": "none"}, "run_times": {"this_property": ["The learned potential PET-OMat, first guess at the structure, which DFT may not use (4 atoms): 10 s on 4 vCPUs (Intel Xeon).", "The learned potential PET-OMat, screening and relaxations of candidate slabs, 3 runs (at most 112 atoms): from 23 s (1 face) to 1.9 min (14 faces) on 16 vCPUs, summing to 2.8 min.", "r²SCAN relaxation in a fixed cell (8 atoms, 144 k-points, cell with vacuum, 4 steps): 20 s on 4 vCPUs (AMD EPYC).", "r²SCAN relaxation in a fixed cell, 5 runs (cell with vacuum): from 83 s (20 atoms, 72 k-points, 5 steps) to 2.9 min (40 atoms, 36 k-points, 5 steps) on 16 vCPUs (Intel Xeon), summing to 9.9 min.", "r²SCAN single point, 5 runs: from 29 s (4 atoms, 2,890 k-points) to 79 s (8 atoms, 1,700 k-points) on 4 vCPUs (Intel Xeon), summing to 4.6 min.", "r²SCAN single point, 7 runs: from 18 s (8 atoms, 1,620 k-points) to 2.4 min (40 atoms, 81 k-points, cell with vacuum) on 16 vCPUs, summing to 8.8 min.", "Together these used 6.1 vCPU-hours.", "These runs were for 6 cuts of its faces together."]}}